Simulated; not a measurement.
{"title": "On amorphous AlF₃, Sn(acac)₂ hands one acac to one Al atom, and leaves with one of the surface's halogen atoms", "sort": "barrier of a ligand exchange", "process": "A model of a step in thermal atomic layer etching. Materials and reagents are varied systematically, so this pair needn't be a known or workable etch.", "equation": "F* + Sn(acac)₂ → acac* + SnF(acac)", "notation": "A star marks what is bound to the surface. Each gas is the one written molecule, though some would condense or form dimers, as those of Al and Ga do strongly. acac is acetylacetonate.", "surface": "amorphous AlF₃. The reacting atom is one of the top Al atoms, chosen for its low coordination. It starts with 5 F as neighbours, of which 1 F is terminal. Only paths that hand the ligand to that atom were searched.", "series": [{"series": "On fluorides and fluorinated surfaces, Sn(acac)₂ hands one acac to a metal atom, and leaves with one of the surface's halogen atoms", "what_changes": "the surface", "here": "amorphous AlF₃"}, {"series": "On surfaces of AlF₃, Sn(acac)₂ hands one acac to a metal atom, and leaves with one of the surface's halogen atoms", "what_changes": "the face or the site", "here": "amorphous AlF₃"}], "method": {"slab": "The slab is the lowest of 16 melts that were quenched within about 25 ps by the learned potential PET-MAD with D3(BJ). Both its sides were relaxed in r²SCAN+rVV10 before its lowest atoms were held. For this record DFT relaxed all but the 46 held atoms of the slab's 104 (Al₂₆F₇₈), in a periodic cell of 11.80 by 11.80 Å at 90° (1.39 nm²) that is 30 Å high.", "dft": "Plane-wave PAW DFT, with a cutoff of 570 eV (around which the plane waves fade out), the Γ point alone, Gaussian smearing of 0.02 eV and a dipole correction. Each gas is one molecule in a box, at the same cutoff. Structures were converged on r²SCAN+rVV10's own forces, to 0.03 eV/Å unless a doubt says otherwise, by our optimiser, in which a learned potential only chooses the next point. Each energy is then a single point with a search for lower electronic states, magnetic ones included. The values in HSE06-D3(BJ), rev-vdW-DF2, RPBE and ωB97M-V are such single points on r²SCAN+rVV10's structures, and not those methods' own minima or saddles. RPBE has no dispersion term, so can put a state that dispersion binds, as it does a large adsorbed molecule, far too high.", "search": "Paths were searched with the potential PET-MAD (PET-MAD-S 1.6, learned from r²SCAN without spin), with D3(BJ) added. From 60 choices of reacting atoms it relaxed 336 poses with the bonds half made, tried to climb from 59 of them to saddles, and drove the bonds from 30 other starts, and found 22 paths, repeats included. The choices were of these sorts: Sn goes to a terminal F of the same Al atom; Sn goes to a bridging F of the same Al atom; Sn goes to a bridging F that isn't bonded to that Al atom. 2 of the lowest paths were then tried in the DFT run that was kept. The record gives one that runs downhill from the gas if there is one, and otherwise the lowest, preferring those without side reactions. Each saddle has a negative curvature in DFT, and was followed down on both sides. A lower path, or another reaction altogether, may exist. Any barrier between the gas and the path's start wasn't searched for in DFT. Where a path's products lie above its saddle, it was ranked mostly by their energy in the potential. The potential also searched for deeper bound states, from about 30 starts in which the ligand had already passed.", "zero_point_terms": "They are harmonic, from the vibrations of 14 atoms at and around the reacting bonds, with all the others held. None is given for a value whose free molecule isn't wholly among those atoms.", "warnings": "The optimiser's points go through the program's interface for dynamics, which can warn of a trajectory's energy whenever the search jumps to an unrelated structure. A real change of electronic state at a given structure shows against its single point, and is then listed as a doubt."}, "known_errors": ["This sort missed our check against the temperatures at which chlorosilanes begin to exchange Cl for F on fluoride powders, which tests only an order. Over 14 cases, the path's highest point over the free reagent in r²SCAN+rVV10 put 16 of 22 like pairs (73%) in the measured order, where the mark was 75% and chance gives 50%. No other reagent or sort of surface was tested. Si(CH₃)₄, which doesn't react, lay above SiCl₄ on 5 of the 5 fluorides that have both values, where the mark was 5 of 6. No single step's measured barrier was found.", "A search with twice the effort and another seed led DFT to a highest saddle or a product over 0.1 eV lower in 8 of 28 repeated cases (by up to 1.19 eV), and to another sort of outcome in 3. On bare oxides alone, it found a lower one in 4 of 7. A finer k-mesh changed 14 cases' energies by 0.003 eV on average (0.4% of their mean size), and by at most 0.01.", "Molecules and crystals passed our check of the changes between like cases, against measured or tabulated enthalpies, which include the vibrations that these energies lack. r²SCAN+rVV10's mean errors, with their shares of the enthalpies' mean size, were 0.17 eV (5%) for 19 sublimations of halides, 0.10 eV (9%) for 13 gaseous dimers and adducts, 0.31 eV (33%) for 9 gas reactions that each exchange two to four F for Cl (half of it from InF₃ alone) and 0.33 eV (35%) for 4 reactions that form gaseous acetylacetonates. In the first two groups its values mostly lie above the enthalpies. On r²SCAN+rVV10's structures the four shares were 4, 8, 50 and 52% in HSE06-D3(BJ); 11, 10, 39 and 46% in rev-vdW-DF2; 43, 42, 41 and 53% in RPBE; 4, 5, 35 and 24% in ωB97M-V.", "Energies are electronic ones, extrapolated to no smearing, with no zero-point, thermal or entropy terms and no spin–orbit coupling. They hold for this slab and coverage, and the slab's size wasn't varied for this case."], "doubts": ["An amorphous surface has many unlike sites, and this is one site of one small model.", "Some of these results are doubtful; see the notes after them."], "reacting_bonds": {"site_and_mechanism": "Sn goes to a bridging F of the same Al atom", "bonds_to_form": ["O126–Al17", "Sn105–F95"], "bonds_to_break": ["Sn105–O120", "Sn105–O126"], "bonds_free_to_break_or_stay": ["F95–Al17"]}, "outcome": "Three saddles were found on the path. Off this path, a larger rise is the leaving molecule's desorption (with any later settling of the surface), after the exchange, from the most strongly bound state that a separate search found.", "values": [{"quantity": "barrier", "definition": "The energy of saddle 2 less that of the adsorbed complex. It's the path's largest rise from a minimum to a later saddle. The path itself starts 1.57 eV above the latter, and no barrier between those two was calculated. Each method takes its own largest such value, among the sound states that it calculated, so in rev-vdW-DF2, RPBE and ωB97M-V it's from the adsorbed complex to saddle 3.", "eV": {"r²SCAN+rVV10": 2.28, "HSE06-D3(BJ)": 2.37, "rev-vdW-DF2": 2.23, "RPBE": 2.97, "ωB97M-V": 2.27}, "agreement": "The slab's 4 methods with dispersion span 0.14 eV, or 6% of r²SCAN+rVV10's value.", "zero_point_term_to_add_eV": {"r²SCAN+rVV10": -0.02}}, {"quantity": "saddle's energy from the gas", "definition": "The energy of saddle 2 less that of the reactants apart. It's negative where the saddle lies below the gas's level. Each method takes its own largest such value, among the sound states that it calculated, so in rev-vdW-DF2, RPBE and ωB97M-V it's from the reactants apart to saddle 3.", "eV": {"r²SCAN+rVV10": -0.08, "HSE06-D3(BJ)": 0.04, "rev-vdW-DF2": 0.16, "RPBE": 2.04, "ωB97M-V": -0.09}, "agreement": "The slab's 4 methods with dispersion disagree on the sign, and span 0.25 eV. RPBE, without dispersion, has the opposite sign to r²SCAN+rVV10."}, {"quantity": "reverse barrier", "definition": "The energy of saddle 2 less that of the path's end. It's the largest such rise on the way back from the path's end. Each method takes its own largest such value, among the sound states that it calculated, so in rev-vdW-DF2, RPBE and ωB97M-V it's from the path's end to saddle 3.", "eV": {"r²SCAN+rVV10": 1.28, "HSE06-D3(BJ)": 1.48, "rev-vdW-DF2": 1.4, "RPBE": 2.24, "ωB97M-V": 1.29}, "agreement": "The slab's 4 methods with dispersion span 0.20 eV, or 16% of r²SCAN+rVV10's value.", "zero_point_term_to_add_eV": {"r²SCAN+rVV10": 0.0}}, {"quantity": "largest rise", "definition": "Each method's own largest rise from one state to a later one, between the reactants and the products, among the path's states that it calculated. In r²SCAN+rVV10 it's from the adsorbed complex to saddle 2.", "eV": {"r²SCAN+rVV10": 2.28, "HSE06-D3(BJ)": 2.37, "rev-vdW-DF2": 2.23, "RPBE": 2.97, "ωB97M-V": 2.27}, "agreement": "The slab's 4 methods with dispersion span 0.14 eV, or 6% of r²SCAN+rVV10's value.", "zero_point_term_to_add_eV": {"r²SCAN+rVV10": -0.02}}, {"quantity": "adsorption energy", "definition": "The energy of the adsorbed complex less that of the reactants apart. It's negative where the gas binds. That state is a chemically bound adduct, with Sn105–F64 formed. Only places near the reacting sites were searched.", "eV": {"r²SCAN+rVV10": -2.36, "HSE06-D3(BJ)": -2.33, "rev-vdW-DF2": -2.07, "RPBE": -0.93, "ωB97M-V": -2.36}, "agreement": "The slab's 4 methods with dispersion agree on the sign, and span 0.29 eV, or 12% of r²SCAN+rVV10's value. RPBE, without dispersion, has the same sign as r²SCAN+rVV10."}, {"quantity": "reaction energy", "definition": "The energy of the products apart less that of the reactants apart. It's negative where the step releases energy. The surface after was relaxed from this path's end, and may not be in its lowest form.", "eV": {"r²SCAN+rVV10": -0.62, "HSE06-D3(BJ)": -0.71, "rev-vdW-DF2": -0.62, "RPBE": -0.38, "ωB97M-V": -0.64}, "agreement": "The slab's 4 methods with dispersion agree on the sign, and span 0.09 eV, or 15% of r²SCAN+rVV10's value. RPBE, without dispersion, has the same sign as r²SCAN+rVV10."}, {"quantity": "reaction energy before anything leaves", "definition": "The energy of the path's end less that of the reactants apart.", "eV": {"r²SCAN+rVV10": -1.36, "HSE06-D3(BJ)": -1.44, "rev-vdW-DF2": -1.24, "RPBE": -0.2, "ωB97M-V": -1.38}, "agreement": "The slab's 4 methods with dispersion agree on the sign, and span 0.20 eV, or 15% of r²SCAN+rVV10's value. RPBE, without dispersion, has the same sign as r²SCAN+rVV10."}, {"quantity": "desorption energy of what leaves", "definition": "The energy of the products apart less that of the path's end. It includes the surface's relaxation afterwards, and no barrier to it was searched for.", "eV": {"r²SCAN+rVV10": 0.74, "HSE06-D3(BJ)": 0.73, "rev-vdW-DF2": 0.62, "RPBE": -0.17, "ωB97M-V": 0.73}, "agreement": "The slab's 4 methods with dispersion agree on the sign, and span 0.12 eV, or 16% of r²SCAN+rVV10's value. RPBE, without dispersion, has the opposite sign to r²SCAN+rVV10."}, {"quantity": "reaction energy once the surface has settled", "definition": "The same equation's energy, with the surface after in the lowest form that a separate search found for the ligand on that atom. It was relaxed by DFT, at a cutoff of 570 eV throughout, and no path to it was calculated. This record's doubts don't cover that form.", "eV": {"r²SCAN+rVV10": -0.7, "rev-vdW-DF2": -0.64, "RPBE": -0.49, "HSE06-D3(BJ)": -0.68, "ωB97M-V": -0.72}, "agreement": "The slab's 4 methods with dispersion agree on the sign, and span 0.08 eV, or 11% of r²SCAN+rVV10's value. RPBE, without dispersion, has the same sign as r²SCAN+rVV10."}, {"quantity": "energy of the deepest bound state that a separate search found", "definition": "From the reactants apart. The potential proposed it, and DFT relaxed it. The way into it wasn't calculated. In it the exchange is done, and the molecule that is to leave is still adsorbed. It has the bonds Al14–O120 1.82, Al17–O126 1.79, Al19–F95 1.78, F95–Sn105 2.13, Sn105–O106 2.11 and Sn105–O112 2.09 Å.", "eV": {"r²SCAN+rVV10": -3.02, "HSE06-D3(BJ)": -3.1, "rev-vdW-DF2": -2.75, "RPBE": -1.32, "ωB97M-V": -3.05}, "agreement": "The slab's 4 methods with dispersion agree on the sign, and span 0.35 eV, or 12% of r²SCAN+rVV10's value. RPBE, without dispersion, has the same sign as r²SCAN+rVV10."}, {"quantity": "rise from that state", "definition": "The energy of the leaving gas and the surface after the step, less that state's. It is the leaving molecule's desorption (with any later settling of the surface), after the exchange, from the most strongly bound state that a separate search found. It matters only if the molecule reaches that state. The other values count from the path's own states.", "eV": {"r²SCAN+rVV10": 2.4, "HSE06-D3(BJ)": 2.38, "rev-vdW-DF2": 2.13, "RPBE": 0.95, "ωB97M-V": 2.4}, "agreement": "The slab's 4 methods with dispersion span 0.27 eV, or 11% of r²SCAN+rVV10's value."}], "notes": ["Where two minima follow each other on the path, the saddle between them wasn't located. They can differ in conformation or in bonding.", "The potential also found a route to the products apart with no saddle, whose top it puts at -0.6 eV, so the gas may be able to leave without crossing this one.", "No rate is given, since the barrier or the vibrations that were calculated don't support one."], "states": {"about": "All of these are r²SCAN+rVV10's, unless a key names another method. An atom's number is its place in the cell, and a bonded neighbour is any atom within about 1.3 times the sum of the covalent radii, which at a saddle can be a mere contact. Energies count from the surface before the step, with any arriving gas far away. An imaginary wavenumber is from DFT's curvature along a direction that the optimiser's model gave, so its size is a lower limit. Stiff vibrations are the harmonic ones above 1300 cm⁻¹, of the atoms around the reacting bonds alone. A slab's gap and edges are those of the whole thin slab at its k-points, surface states and underside included, so they aren't the material's own. Where a molecule has no bound empty level, its LUMO is a state of its box. The dipole is the whole cell's, and is positive where its positive end is on top.", "in_order": [{"state": "the surface before the step", "is": "a minimum", "lengths_Å": {"F95–Al17": 1.86}, "bonded_neighbours_Å": {"Al17": "F99 1.64, F79 1.80, F37 1.80, F102 1.83, F95 1.86", "F95": "Al14 1.85, Al17 1.86"}, "bader_charges_e": {"Al17": 2.64, "F95": -0.89}, "gap_eV": {"r²SCAN+rVV10": 6.56, "HSE06-D3(BJ)": 7.94}, "band_edges_from_the_vacuum_eV": {"r²SCAN+rVV10": {"highest_filled": -9.36, "lowest_empty": -2.8}, "HSE06-D3(BJ)": {"highest_filled": -10.57, "lowest_empty": -2.63}}, "dipole_e_Å": 0.62}, {"state": "the arriving gas", "is": "a molecule of SnC₁₀H₁₄O₄", "lengths_Å": {"Sn105–O120": 2.26, "Sn105–O126": 2.15}, "stiff_vibrations_per_cm": [1401, 1563], "bonded_neighbours_Å": {"Sn105": "O112 2.15, O126 2.15, O106 2.26, O120 2.26", "O120": "C121 1.26, Sn105 2.26", "O126": "C124 1.28, Sn105 2.15"}, "bader_charges_e": {"Sn105": 1.45, "O120": -1.24, "O126": -1.25}, "homo_lumo_gap_eV": {"r²SCAN+rVV10": 3.75, "HSE06-D3(BJ)": 4.62}}, {"state": "the adsorbed complex", "is": "a minimum off the path, the lowest that was found with the gas whole, which may lie at another site", "energy_eV": -2.36, "lengths_Å": {"Sn105–O120": 2.13, "Sn105–O126": 2.21, "O106–Al19": 1.81, "Sn105–F64": 2.41}, "stiff_vibrations_per_cm": [1394, 1556], "bonded_neighbours_Å": {"Al19": "F71 1.79, F40 1.80, F27 1.80, F58 1.84, F74 1.84, O106 1.81", "F64": "Al8 1.72, Sn105 2.41", "Sn105": "O120 2.13, O112 2.18, O126 2.21, F64 2.41", "O106": "C107 1.30, Al19 1.81", "O120": "C121 1.27, Sn105 2.13", "O126": "C124 1.27, Sn105 2.21"}, "bader_charges_e": {"Al19": 2.65, "F64": -0.86, "Sn105": 1.51, "O106": -1.38, "O120": -1.23, "O126": -1.25, "sum over the atoms from the gas": 0.06}, "gap_eV": {"r²SCAN+rVV10": 3.46, "HSE06-D3(BJ)": 4.32}, "dipole_e_Å": 1.97, "other_bonds_since_the_reactants": "Al19–O106 and F64–Sn105 formed, and Sn105–O106 parted"}, {"state": "the path's start", "is": "a minimum", "energy_eV": -0.79, "lengths_Å": {"O126–Al17": 3.07, "Sn105–F95": 2.97, "Sn105–O120": 2.27, "Sn105–O126": 2.17, "F95–Al17": 1.85}}, {"state": "intermediate 1", "is": "a minimum", "energy_eV": -1.32, "lengths_Å": {"O126–Al17": 1.86, "Sn105–F95": 2.6, "Sn105–O120": 2.31, "Sn105–O126": 2.43, "F95–Al17": 3.1}}, {"state": "saddle 1", "is": "a saddle", "energy_eV": -1.29, "lengths_Å": {"O126–Al17": 1.85, "Sn105–F95": 2.48, "Sn105–O120": 2.27, "Sn105–O126": 2.74, "F95–Al17": 3.1}, "angles_deg": {"Sn105–O126–Al17": 121, "F95–Al17–O126": 60, "O120–Sn105–F95": 69, "O126–Sn105–F95": 62, "Al17–F95–Sn105": 92}, "imaginary_wavenumber_per_cm": 23, "stiff_vibrations_per_cm": [1362, 1587], "bonded_neighbours_Å": {"Al17": "F99 1.66, F79 1.80, F37 1.83, F102 1.85, O126 1.85", "F95": "Al14 1.71, Sn105 2.48", "Sn105": "O112 2.17, O106 2.22, O120 2.27, F95 2.48", "O120": "C121 1.25, Sn105 2.27", "O126": "C124 1.32, Al17 1.85"}, "bader_charges_e": {"Al17": 2.63, "F95": -0.88, "Sn105": 1.53, "O120": -1.22, "O126": -1.36}, "gap_eV": {"r²SCAN+rVV10": 3.56, "HSE06-D3(BJ)": 4.43}, "dipole_e_Å": 1.94}, {"state": "intermediate 2", "is": "a minimum", "energy_eV": -1.35, "lengths_Å": {"O126–Al17": 1.81, "Sn105–F95": 2.36, "Sn105–O120": 2.22, "Sn105–O126": 3.37, "F95–Al17": 3.23}}, {"state": "intermediate 3", "is": "a minimum", "energy_eV": -1.35, "lengths_Å": {"O126–Al17": 1.82, "Sn105–F95": 2.41, "Sn105–O120": 2.19, "Sn105–O126": 3.52, "F95–Al17": 3.23}}, {"state": "saddle 2", "is": "a saddle", "energy_eV": -0.08, "lengths_Å": {"O126–Al17": 1.79, "Sn105–F95": 2.17, "Sn105–O120": 3.19, "Sn105–O126": 3.86, "F95–Al17": 3.34}, "angles_deg": {"Sn105–O126–Al17": 121, "F95–Al17–O126": 49, "O120–Sn105–F95": 46, "O126–Sn105–F95": 38, "Al17–F95–Sn105": 130}, "imaginary_wavenumber_per_cm": 34, "stiff_vibrations_per_cm": [1443, 1590], "bonded_neighbours_Å": {"Al17": "F99 1.66, F102 1.82, F79 1.84, F37 1.84, O126 1.79", "F95": "Al14 1.88, Sn105 2.17", "Sn105": "O106 2.14, O112 2.20, F95 2.17, F64 2.45", "O120": "C121 1.26, Al14 2.09", "O126": "C124 1.29, Al17 1.79"}, "bader_charges_e": {"Al17": 2.64, "F95": -0.83, "Sn105": 1.54, "O120": -1.3, "O126": -1.38}, "gap_eV": {"r²SCAN+rVV10": 3.29, "HSE06-D3(BJ)": 4.14}, "dipole_e_Å": 2.2, "other_bonds_since_the_reactants": "Al14–O120 and F64–Sn105 formed"}, {"state": "intermediate 4", "is": "a minimum", "energy_eV": -0.08, "lengths_Å": {"O126–Al17": 1.79, "Sn105–F95": 2.15, "Sn105–O120": 3.3, "Sn105–O126": 3.87, "F95–Al17": 3.37}, "other_bonds_since_the_reactants": "Al14–O120 and F64–Sn105 formed"}, {"state": "saddle 3", "is": "a saddle", "energy_eV": -0.08, "lengths_Å": {"O126–Al17": 1.79, "Sn105–F95": 2.12, "Sn105–O120": 3.39, "Sn105–O126": 3.88, "F95–Al17": 3.42}, "angles_deg": {"Sn105–O126–Al17": 122, "F95–Al17–O126": 46, "O120–Sn105–F95": 43, "O126–Sn105–F95": 37, "Al17–F95–Sn105": 131}, "imaginary_wavenumber_per_cm": 37, "stiff_vibrations_per_cm": [1460, 1596], "bonded_neighbours_Å": {"Al17": "F99 1.66, F102 1.81, F37 1.84, F79 1.84, O126 1.79", "F95": "Al14 2.05, Sn105 2.12", "Sn105": "F95 2.12, F64 2.40, O106 2.15, O112 2.23", "O120": "C121 1.26, Al14 1.90", "O126": "C124 1.28, Al17 1.79"}, "bader_charges_e": {"Al17": 2.64, "F95": -0.82, "Sn105": 1.54, "O120": -1.33, "O126": -1.37}, "gap_eV": {"r²SCAN+rVV10": 3.38, "HSE06-D3(BJ)": 4.21}, "dipole_e_Å": 2.18, "other_bonds_since_the_reactants": "Al14–O120 and F64–Sn105 formed"}, {"state": "the path's end", "is": "a minimum", "energy_eV": -1.36, "lengths_Å": {"O126–Al17": 1.76, "Sn105–F95": 1.97, "Sn105–O120": 5.36, "Sn105–O126": 5.68, "F95–Al17": 5.41}, "stiff_vibrations_per_cm": [1434, 1590], "bonded_neighbours_Å": {"Al17": "F99 1.66, F37 1.83, F79 1.85, F102 1.85, O126 1.76", "F95": "Sn105 1.97", "Sn105": "F95 1.97, F64 2.50, O106 2.19, O112 2.20", "O120": "C121 1.29, Al14 1.80", "O126": "C124 1.27, Al17 1.76"}, "bader_charges_e": {"Al17": 2.64, "F95": -0.77, "Sn105": 1.49, "O120": -1.37, "O126": -1.39}, "gap_eV": {"r²SCAN+rVV10": 3.25, "HSE06-D3(BJ)": 4.06}, "dipole_e_Å": 1.63, "other_bonds_since_the_reactants": "Al14–O120 and F64–Sn105 formed, and Al14–F95 parted"}, {"state": "the surface after the step", "is": "a minimum", "lengths_Å": {"O126–Al17": 1.77}, "stiff_vibrations_per_cm": [1444, 1584], "bonded_neighbours_Å": {"Al17": "F99 1.65, F37 1.83, F102 1.83, F79 1.86, O126 1.77", "O120": "C121 1.28, Al14 1.80", "O126": "C124 1.28, Al17 1.77"}, "bader_charges_e": {"Al17": 2.64, "O120": -1.37, "O126": -1.38}, "gap_eV": {"r²SCAN+rVV10": 3.81, "HSE06-D3(BJ)": 4.65}, "band_edges_from_the_vacuum_eV": {"r²SCAN+rVV10": {"highest_filled": -6.63, "lowest_empty": -2.82}, "HSE06-D3(BJ)": {"highest_filled": -7.13, "lowest_empty": -2.48}}, "dipole_e_Å": 1.59, "other_bonds_since_the_reactants": "Al14–O120 formed"}, {"state": "the leaving gas", "is": "a molecule of SnC₅H₇O₂F", "lengths_Å": {"Sn105–F95": 1.96}, "bonded_neighbours_Å": {"F95": "Sn105 1.96", "Sn105": "F95 1.96, O106 2.13, O112 2.13"}, "bader_charges_e": {"F95": -0.76, "Sn105": 1.44}, "homo_lumo_gap_eV": {"r²SCAN+rVV10": 3.84, "HSE06-D3(BJ)": 4.66}}]}, "structures": {"about": "Positions in Å of the reacting groups and the atoms that hold them, with the vacuum along +z. The minima and saddles are r²SCAN+rVV10's. The slab is periodic in its plane, so two bonded atoms may be printed a cell apart.", "the path's start": "Al14 8.88 19.63 13.17; Al17 8.90 16.90 15.04; F37 7.12 16.90 14.72; F64 13.56 20.66 15.52; F79 10.69 17.06 14.84; F95 8.92 18.74 14.79; F99 8.92 16.10 16.47; F102 8.98 15.67 13.66; Sn105 8.28 20.61 17.01; O106 9.98 19.22 17.55; C107 10.10 18.55 18.61; C108 11.11 17.44 18.59; C109 9.35 18.77 19.79; C110 8.44 19.80 19.99; C111 7.80 19.97 21.34; O112 8.06 20.67 19.12; H113 11.35 17.07 19.58; H114 12.01 17.79 18.09; H115 10.70 16.62 17.99; H116 9.55 18.12 20.63; H117 8.02 20.97 21.71; H118 8.13 19.22 22.06; H119 6.71 19.91 21.22; O120 6.07 21.13 17.10; C121 5.17 20.47 17.71; C122 3.89 21.20 18.01; C123 5.28 19.11 18.05; C124 6.33 18.27 17.69; C125 6.24 16.80 17.98; O126 7.40 18.63 17.08; H127 3.33 20.72 18.81; H128 3.26 21.20 17.11; H129 4.12 22.23 18.26; H130 4.44 18.66 18.57; H131 5.35 16.55 18.57; H132 7.14 16.49 18.52; H133 6.23 16.24 17.05", "saddle 1": "Al14 8.90 19.74 13.20; Al17 8.84 16.35 15.22; F37 7.11 16.71 14.73; F64 13.55 20.65 15.55; F79 10.44 17.06 14.80; F95 9.10 19.42 14.86; F99 9.05 14.90 15.99; F102 8.89 15.57 13.54; Sn105 10.20 19.66 17.07; O106 11.32 17.75 17.33; C107 11.17 16.83 18.19; C108 11.81 15.52 17.88; C109 10.43 16.97 19.38; C110 9.78 18.12 19.80; C111 9.10 18.16 21.14; O112 9.68 19.21 19.12; H113 11.94 14.88 18.76; H114 12.78 15.69 17.40; H115 11.19 14.98 17.16; H116 10.41 16.12 20.05; H117 9.52 18.98 21.72; H118 9.21 17.23 21.68; H119 8.04 18.38 20.99; O120 8.02 20.28 17.16; C121 6.99 19.77 17.65; C122 5.83 20.68 17.92; C123 6.83 18.39 17.97; C124 7.56 17.34 17.48; C125 7.16 15.95 17.86; O126 8.58 17.48 16.66; H127 5.52 20.60 18.96; H128 4.97 20.37 17.31; H129 6.09 21.71 17.69; H130 5.97 18.14 18.57; H131 6.41 15.96 18.65; H132 8.04 15.39 18.19; H133 6.76 15.41 17.01", "saddle 2": "Al14 8.92 19.83 13.51; Al17 8.73 16.39 15.10; F37 6.95 16.52 14.64; F64 13.50 20.60 15.50; F79 10.46 16.90 14.76; F95 10.11 19.42 14.90; F99 8.85 15.12 16.16; F102 8.85 15.52 13.51; Sn105 11.21 20.57 16.37; O106 12.00 18.61 16.76; C107 11.69 17.73 17.62; C108 12.32 16.38 17.43; C109 10.83 17.92 18.71; C110 10.19 19.12 19.02; C111 9.37 19.23 20.27; O112 10.26 20.18 18.32; H113 12.26 15.76 18.32; H114 13.36 16.51 17.14; H115 11.81 15.86 16.62; H116 10.68 17.08 19.37; H117 9.85 19.95 20.94; H118 9.27 18.27 20.79; H119 8.39 19.63 20.02; O120 8.22 20.70 15.27; C121 7.72 20.72 16.42; C122 7.44 22.08 17.00; C123 7.37 19.59 17.22; C124 7.69 18.26 17.02; C125 7.18 17.21 17.95; O126 8.47 17.87 16.06; H127 7.30 22.06 18.08; H128 6.54 22.48 16.53; H129 8.26 22.76 16.75; H130 6.81 19.82 18.12; H131 6.62 17.63 18.79; H132 8.01 16.60 18.31; H133 6.53 16.53 17.39", "saddle 3": "Al14 8.93 19.83 13.50; Al17 8.72 16.40 15.09; F37 6.95 16.53 14.62; F64 13.47 20.59 15.50; F79 10.47 16.88 14.78; F95 10.24 19.46 15.04; F99 8.81 15.17 16.20; F102 8.85 15.51 13.52; Sn105 11.31 20.50 16.54; O106 12.16 18.54 16.82; C107 11.87 17.59 17.63; C108 12.55 16.28 17.35; C109 11.00 17.67 18.71; C110 10.33 18.84 19.11; C111 9.52 18.83 20.37; O112 10.38 19.95 18.49; H113 12.51 15.60 18.20; H114 13.59 16.46 17.07; H115 12.05 15.79 16.51; H116 10.87 16.78 19.31; H117 10.02 19.46 21.12; H118 9.38 17.83 20.78; H119 8.55 19.29 20.18; O120 8.27 20.72 15.04; C121 7.87 20.82 16.24; C122 7.67 22.23 16.72; C123 7.57 19.76 17.12; C124 7.80 18.41 16.96; C125 7.29 17.42 17.96; O126 8.46 17.94 15.96; H127 7.49 22.28 17.79; H128 6.82 22.67 16.19; H129 8.54 22.83 16.46; H130 7.11 20.06 18.06; H131 6.81 17.90 18.81; H132 8.11 16.78 18.30; H133 6.57 16.76 17.47", "the path's end": "Al14 8.88 19.75 13.22; Al17 8.82 16.28 15.21; F37 7.11 16.73 14.74; F64 13.56 20.63 15.53; F79 10.49 16.95 14.81; F95 11.53 20.39 17.45; F99 8.92 14.77 15.89; F102 8.89 15.60 13.49; Sn105 13.41 20.13 17.98; O106 13.28 18.03 17.39; C107 12.64 17.09 17.97; C108 12.65 15.76 17.27; C109 11.94 17.18 19.18; C110 11.92 18.28 20.04; C111 11.14 18.19 21.32; O112 12.54 19.37 19.86; H113 12.32 14.94 17.90; H114 13.66 15.54 16.92; H115 11.99 15.80 16.40; H116 11.43 16.29 19.51; H117 11.82 18.34 22.17; H118 10.62 17.24 21.44; H119 10.42 19.01 21.35; O120 9.00 19.46 15.00; C121 8.94 20.15 16.08; C122 9.17 21.62 16.01; C123 8.69 19.54 17.31; C124 8.56 18.18 17.54; C125 8.24 17.68 18.91; O126 8.68 17.27 16.65; H127 8.91 22.11 16.95; H128 8.63 22.07 15.19; H129 10.24 21.77 15.85; H130 8.65 20.19 18.17; H131 8.20 18.48 19.65; H132 8.98 16.94 19.20; H133 7.27 17.17 18.89", "the deeper bound state": "Al14 8.87 19.78 13.24; Al17 8.77 16.26 15.15; Al19 2.90 16.70 14.33; F37 7.06 16.66 14.73; F79 10.43 16.95 14.79; F95 2.75 16.37 16.07; F99 8.85 14.81 15.96; F102 8.84 15.53 13.49; Sn105 2.28 15.12 17.74; O106 3.72 16.37 18.62; C107 4.95 16.49 18.21; C108 5.60 17.78 18.55; C109 5.65 15.51 17.52; C110 5.14 14.29 17.06; C111 6.06 13.31 16.42; O112 3.90 13.94 17.12; H113 5.05 18.58 18.06; H114 6.64 17.81 18.22; H115 5.53 17.97 19.63; H116 6.70 15.70 17.32; H117 5.60 12.32 16.39; H118 7.03 13.30 16.90; H119 6.23 13.63 15.39; O120 9.09 19.57 15.04; C121 9.71 20.02 16.06; C122 10.28 21.40 16.07; C123 9.89 19.23 17.21; C124 9.39 17.95 17.39; C125 9.70 17.17 18.63; O126 8.61 17.38 16.55; H127 10.32 21.80 17.08; H128 9.71 22.07 15.43; H129 11.31 21.35 15.70; H130 10.48 19.66 18.01; H131 10.36 17.70 19.30; H132 10.15 16.22 18.33; H133 8.77 16.92 19.14"}, "notes_on_the_results": {"doubts": ["The path's start lies 1.57 eV above the adsorbed complex. No path up to it was converged, so a higher saddle may lie there.", "Another proposed path, which might be lower, came to nothing in DFT. The path has a hump, at which no saddle was found.", "At saddle 2 none of the step's own bonds is clearly forming or breaking: each is either well beyond a bond's length or little changed by the unstable mode, in which H129 moves most. So it's either a very loose saddle or that of another motion on the way, such as a group's turning. Values that rest on it are this path's, and a better path may lie lower.", "In the adsorbed complex, from which the barrier counts, the gas is bonded to Al19 and F64 and not to the reacting site. In r²SCAN+rVV10 1.57 eV of that value is its move from there to the path's start.", "In the adsorbed complex one of an acac's two O has largely left its centre for a surface metal atom, and values that count from or to this state include that. "]}, "run_times": ["search for a molecule's low forms with the learned potential OrbMol-v2, 2 runs (16 to 29 atoms): 108 to 932 s each on 8 vCPUs (AMD EPYC).", "search for the step's paths with the learned potential PET-MAD and D3(BJ), 2 runs (133 atoms): 10,431 to 12,209 s each on 16 vCPUs (AMD EPYC, Intel Xeon).", "r²SCAN+rVV10 relaxation, with the learned potential PET-MAD choosing the steps, 16 runs (104 to 133 atoms): 51 to 193 s each on 16 vCPUs (AMD EPYC, Intel Xeon).", "r²SCAN+rVV10 single point, with a search for lower electronic states, 25 runs (104 to 133 atoms): 48 to 223 s each on 16 vCPUs (AMD EPYC, AMD EPYC 9755, Intel Xeon, Intel Xeon 6975P-C, Intel Xeon Platinum 8488C).", "r²SCAN+rVV10 relaxation of a molecule in the DFT code, with the learned potential PET-MAD choosing the steps, 2 runs (29 atoms): 73 to 370 s each on 16 vCPUs (AMD EPYC).", "r²SCAN+rVV10 single point of a molecule in the DFT code, with a search for lower electronic states, 2 runs (29 atoms): 47 s each on 16 vCPUs (AMD EPYC).", "r²SCAN+rVV10 search for saddles and their ends in the DFT code, with the learned potential PET-MAD choosing the steps, 2 runs (133 atoms): 6,446 to 11,905 s each on 16 vCPUs (AMD EPYC, Intel Xeon).", "search for the lowest product with the learned potential PET-MAD and D3(BJ) (133 atoms): 518 s on 16 vCPUs (AMD EPYC).", "r²SCAN+rVV10 relaxation of a molecule in the DFT code, with the learned potential PET-MAD choosing the steps, 3 runs (16 atoms): 38 to 106 s each on 8 vCPUs (AMD EPYC, Intel Xeon).", "r²SCAN+rVV10 single point of a molecule in the DFT code, with a search for lower electronic states, 4 runs (16 atoms): 53 to 74 s each on 8 vCPUs (AMD EPYC, AMD EPYC 9755).", "rev-vdW-DF2 single point of a molecule in the DFT code, with a search for lower electronic states, 2 runs (29 atoms): 32 to 41 s each on 16 vCPUs (AMD EPYC).", "RPBE single point of a molecule in the DFT code, with a search for lower electronic states, 2 runs (29 atoms): 17 to 22 s each on 16 vCPUs (AMD EPYC, Intel Xeon).", "HSE06-D3(BJ) single point of a molecule in the DFT code, with a search for lower electronic states, 4 runs (16 to 29 atoms): 10 to 19 s each on one H200.", "ωB97M-V single point of a molecule in the DFT code, with a search for lower electronic states, 2 runs (16 to 29 atoms): 19 to 26 s each on one H100.", "rev-vdW-DF2 single point of a molecule in the DFT code, with a search for lower electronic states, 2 runs (16 atoms): 34 to 44 s each on 8 vCPUs (AMD EPYC).", "RPBE single point of a molecule in the DFT code, with a search for lower electronic states, 2 runs (16 atoms): 20 to 27 s each on 8 vCPUs (AMD EPYC).", "rev-vdW-DF2 single point, with a search for lower electronic states, 5 runs (104 to 133 atoms): 31 to 156 s each on 16 vCPUs (AMD EPYC, Intel Xeon, Intel Xeon 6975P-C).", "RPBE single point, with a search for lower electronic states, 5 runs (104 to 133 atoms): 21 to 96 s each on 16 vCPUs (AMD EPYC, AMD EPYC 9755, Intel Xeon, Intel Xeon Platinum 8259CL).", "HSE06-D3(BJ) single point, with a search for lower electronic states (104 atoms): 11 s on one H200.", "ωB97M-V single point, with a search for lower electronic states (104 atoms): 33 s on one H200.", "HSE06-D3(BJ) single point, with a search for lower electronic states, 3 runs (117 to 133 atoms): 16 to 19 s each on one H100.", "ωB97M-V single point, with a search for lower electronic states, 3 runs (117 to 133 atoms): 37 s each on one H100.", "r²SCAN+rVV10 force constants by finite differences in the DFT code, 11 runs (29 to 133 atoms): 398 to 1,354 s each on 16 vCPUs (AMD EPYC, Intel Xeon, Intel Xeon 6975P-C).", "r²SCAN+rVV10 force constants by finite differences in the DFT code (16 atoms): 155 s on 8 vCPUs (AMD EPYC).", "rev-vdW-DF2 single points on 6 structures in the DFT code, with a search for lower electronic states (133 atoms): 428 s on 16 vCPUs (Intel Xeon).", "RPBE single points on 6 structures in the DFT code, with a search for lower electronic states (133 atoms): 190 s on 16 vCPUs (AMD EPYC).", "HSE06-D3(BJ) single points on 6 structures in the DFT code, with a search for lower electronic states (133 atoms): 127 s on one H100.", "ωB97M-V single points on 6 structures in the DFT code, with a search for lower electronic states (133 atoms): 219 s on one H100.", "search for bound states with the learned potential PET-MAD and D3(BJ) (133 atoms): 312 s on 16 vCPUs (Intel Xeon).", "search for low forms with the learned potential PET-MAD and D3(BJ) (117 atoms): 2,513 s on 16 vCPUs (Intel Xeon).", "HSE06-D3(BJ) single point, with a search for lower electronic states (117 atoms): 553 s on 16 vCPUs (Intel Xeon).", "ωB97M-V single point, with a search for lower electronic states (117 atoms): 1,223 s on 16 vCPUs (Intel Xeon).", "r²SCAN+rVV10 relaxation of a molecule in the DFT code, with the learned potential OrbMol-v2 choosing the steps, 2 runs (16 to 29 atoms): 28 to 823 s each on 16 vCPUs (AMD EPYC).", "ωB97M-V single point of a molecule in the DFT code, with a search for lower electronic states, 2 runs (16 to 29 atoms): 23 to 29 s each on one H200."]}